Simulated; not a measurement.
{"material": "P2₁/c HfO₂(10-1) on Pnma NiSi(011)", "what": "A dielectric film's permittivity, and the inverse capacitance of its ideal interface, calculated in r²SCAN+rVV10", "check_against_measurements": "The interface capacitance from this method failed its check against measurements, so it is only an ideal, abrupt interface's and shouldn't be taken for a real device's. On six measured capacitors it did worse than guessing, being about 60 m²/F too low for two of amorphous Al₂O₃, for which sapphire stood in, and from 7 too low to 9 too high for the others. The permittivities were far better than guessing, but also missed the bars that were set beforehand: the static one through a few crystals with soft modes, and the electronic one narrowly.", "cell": {"method": "Both lattices are from r²SCAN+rVV10 in VASP, and the electrode is strained to fit the film. This is the pair's smallest fit, whose faces needn't be those that would grow. The learned potential PET-MAD, with D3's dispersion, relaxed 32 placings and chose the endings and how the two lie. r²SCAN+rVV10 in our DFT code then relaxed the stack to 0.01 eV/Å, within any symmetry that it nearly had, and with the electrode's last 3 Å held where that potential left it. The DFT runs have no spin. It wasn't searched for unstable modes, and nothing tests whether the two would react.", "film": {"bulk_lattice_lengths_A": [5.093, 5.17, 5.267], "atoms": 72, "thickness_between_outer_atoms_A": 23.2, "plane_at_the_interface_before_relaxing": "1 O"}, "electrode": {"bulk_lattice_lengths_A": [5.109, 3.329, 5.567], "atoms": 32, "thickness_between_outer_atoms_A": 9.9, "plane_at_the_interface_before_relaxing": "2 Si", "strain_in_the_plane": "+3.3% and +1.2%"}, "shortest_distance_across": "1.68 Å, from the electrode's Si to the film's O"}, "definitions": "The permittivity is along the film's normal. For a film of thickness t, 1/C per area is t/(ε ε₀) plus this one interface's inverse capacitance, and a capacitor's other interface adds its own. t counts from where the film would begin if all its atoms had the density of its middle, and each Å by which that plane is moved into the film adds 11.29/ε m²/F. A negative value only means that the film acts thinner than t. The added oxide thickness is the same quantity in Å of SiO₂. The electrode's imperfect screening is included. A small part of that, the Fermi level's rise within its bands, was worked out from its levels outside the program. Here t counts from 0.80 Å above the electrode's highest atom. Our DFT code's own output counts t from the input's dielectric_boundary, midway between the two sides, and lacks that small part, so it prints another value.", "with_relaxed_ions": {"method": "r²SCAN+rVV10, on 5×4 k-points with 0.15 eV of Gaussian smearing. A charged sheet over the film draws in 3×10¹² electrons per cm², and the values come from a straight line through the potential's change in the film. The ions relax in its field, at 0 K, with the film free along its normal and in shear but clamped in its plane. Constant forces cancel those that the first relaxation left.", "program": "Our DFT code (PAW, 500 eV)", "known_error": "The permittivity was a median of 4% from measurements at room temperature, on 39 crystals, but four of the five measured above 30 came out 18 to 110% too high. The inverse capacitance failed its check, and in trials on about 40 stacks a thicker film, a tighter relaxation or an electrode's finer k-mesh moved it by up to 0.8 m²/F, but for one that then fell into another structure.", "warnings": ["Some of these results are doubtful; see the notes after them."], "errors_from_the_lines_bend_and_any_leak_alone": {"permittivity": 0.2, "inverse_capacitance_m2_per_F": 0.1}, "static_permittivity": 16.2, "inverse_interface_capacitance_m2_per_F": 0.0, "added_oxide_thickness_A": 0.0, "notes_on_the_results": {"warnings": ["The gate stack's results may be inaccurate because the permittivity varies by 1.1% near the middle of the film. Use a thicker film of one material."]}}, "with_frozen_ions": {"method": "r²SCAN+rVV10, on 5×4 k-points with 0.15 eV of Gaussian smearing. A charged sheet over the film draws in 3×10¹² electrons per cm², and the values come from a straight line through the potential's change in the film. The ions are frozen.", "program": "Our DFT code (PAW, 500 eV)", "known_error": "The permittivity was 5% too high on average, against 36 measured crystals. This inverse capacitance wasn't compared with measurements. A k-mesh twice as fine moved it by up to 0.3 m²/F on ten electrodes. VASP repeated it within 0.5 on five of the six stacks that had a value in both codes.", "errors_from_the_lines_bend_and_any_leak_alone": {"permittivity": 0.004, "inverse_capacitance_m2_per_F": 0.03}, "electronic_permittivity": 4.43, "inverse_interface_capacitance_m2_per_F": 0.6, "added_oxide_thickness_A": 0.2}, "bulk_crystal": {"method": "The dielectric response of the film's bulk crystal in r²SCAN+rVV10, along the film's normal, at 0 K and in a fixed cell", "program": "our DFT code", "known_error": "Against measurements, the electronic value was 5% too high on average (41 crystals). The static one was a median of 5% off (43), but up to 60% too high where a mode is soft, and over three times too high in rutile.", "pressure_at_this_lattice_GPa": 0.5, "static_permittivity": 16.1, "electronic_permittivity": 4.43}, "structure": {"about": "As relaxed above. The first 72 atoms are the film's.", "cell_in_the_plane_A": [[5.17, 0.0], [0.0, 6.701]], "symbols": "O Hf O O Hf O O Hf O O Hf O O Hf O O Hf O O Hf O O Hf O O Hf O O Hf O O Hf O O Hf O O Hf O O Hf O O Hf O O Hf O O Hf O O Hf O O Hf O O Hf O O Hf O O Hf O O Hf O O Hf O Si Si Ni Ni Ni Ni Si Si Si Si Ni Ni Ni Ni Si Si Si Si Ni Ni Ni Ni Si Si Si Si Ni Ni Ni Ni Si Si", "positions_A": "5.00 2.42 40.41; 4.96 4.18 39.44; 3.91 6.14 39.54; 1.17 5.77 39.30; 0.04 0.92 39.10; 0.59 3.04 38.07; 3.22 3.92 38.49; 2.69 5.93 37.85; 3.76 1.19 37.64; 1.30 0.77 37.36; 2.34 2.71 37.10; 1.85 4.68 36.42; 4.39 5.70 36.54; 4.92 0.94 35.77; 3.89 2.91 35.63; 1.20 2.44 35.31; 0.18 4.44 35.27; 0.74 6.38 34.54; 3.34 0.73 34.51; 2.76 2.69 33.78; 3.81 4.66 33.68; 1.31 4.20 33.39; 2.34 6.15 33.27; 1.75 1.39 32.58; 4.33 2.47 32.50; 4.93 4.43 31.84; 3.89 6.40 31.70; 1.22 5.92 31.42; 0.19 1.19 31.29; 0.80 3.13 30.64; 3.39 4.22 30.52; 2.77 6.16 29.86; 3.81 1.44 29.72; 1.31 0.96 29.45; 2.34 2.93 29.32; 1.72 4.87 28.67; 4.30 5.96 28.52; 4.93 1.20 27.88; 3.89 3.18 27.73; 1.22 2.70 27.48; 0.19 4.67 27.34; 0.83 6.61 26.71; 3.43 1.01 26.52; 2.77 2.95 25.90; 3.82 4.93 25.74; 1.31 4.44 25.51; 2.34 6.41 25.36; 1.67 1.64 24.76; 4.24 2.76 24.50; 4.93 4.69 23.91; 3.88 6.68 23.75; 1.23 6.18 23.54; 0.20 1.46 23.38; 0.91 3.38 22.82; 3.52 4.52 22.45; 2.77 6.45 21.91; 3.83 1.74 21.73; 1.29 1.22 21.55; 2.32 3.21 21.39; 1.57 5.13 20.91; 4.11 6.28 20.39; 4.91 1.51 19.90; 3.84 3.49 19.65; 1.21 2.98 19.64; 0.23 4.95 19.44; 0.94 0.18 18.94; 3.55 1.33 18.33; 2.81 3.24 17.80; 4.06 5.21 17.54; 1.56 4.79 17.86; 2.27 6.69 17.47; 1.28 1.97 17.20; 2.84 0.76 6.00; 2.09 4.11 6.01; 3.74 2.75 6.68; 1.18 6.10 6.68; 3.68 5.48 6.92; 1.24 2.13 6.92; 4.72 0.75 7.51; 0.20 4.10 7.52; 2.81 2.17 8.64; 2.12 5.52 8.64; 3.79 4.16 9.31; 1.13 0.80 9.32; 3.74 0.23 9.62; 1.19 3.58 9.61; 4.70 2.22 10.38; 0.22 5.56 10.40; 2.79 3.81 11.36; 2.15 0.44 11.35; 3.78 5.76 12.14; 1.15 2.41 12.09; 3.71 1.86 12.45; 1.22 5.22 12.46; 4.72 3.82 13.11; 0.20 0.48 13.08; 2.85 5.23 14.27; 2.13 1.91 14.19; 3.80 0.53 14.90; 1.11 3.90 14.80; 3.79 3.23 15.14; 1.14 6.57 15.03; 4.70 5.26 15.93; 0.31 1.93 15.82"}, "run_times": ["structure search with the learned potential PET-MAD and D3 (104 atoms): 236 s on 16 vCPUs (AMD EPYC).", "r²SCAN+rVV10 relaxation of the stack in our DFT code (104 atoms): 616 s on 16 vCPUs (AMD EPYC).", "r²SCAN+rVV10 gating of the stack with frozen ions in our DFT code (104 atoms): 731 s on 16 vCPUs (AMD EPYC).", "r²SCAN+rVV10 gating of the stack with relaxed ions in our DFT code (104 atoms): 1,882 s on 32 vCPUs (AMD EPYC).", "r²SCAN+rVV10 dielectric response of the bulk crystal in our DFT code (12 atoms): 84 s on 16 vCPUs (AMD EPYC)."]}